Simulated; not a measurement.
{"formula": "PdGeTe3", "space_group": "C2/m", "property": "spin–orbit splittings at the band edges", "method": {"name": "r²SCAN with spin–orbit coupling", "program": "dft", "known_error": "In our tests on 11 semiconductors with no atom heavier than tellurium, r²SCAN's split-off energies were typically 5% under the measured ones (in Carrier and Wei, arXiv:cond-mat/0403409), while its gaps are usually too narrow, and its spin splittings have had only one test against measurement (Sakano et al., arXiv:1205.3005)."}, "notes": ["The bands, and so the gap, were made self-consistent with spin–orbit coupling, with no atom moved.", "The crystal has an inversion, which with time reversal keeps every level twofold, so no band's spins are split.", "Coordinates of k are in the reciprocal axes of the conventional cell.", "The remaining notes are on the crystal's structure and ground state.", "Without spin–orbit coupling, a narrow gap in r²SCAN+rVV10 of a compound of Sb, Te, Hg or Tl can be too wide as well as too narrow."], "caution": "The crystal's structure or ground state is in some doubt; see the notes after the results.", "values": {"r²SCAN_gap_without_the_coupling_eV": 0.3, "r²SCAN_gap_with_the_coupling_eV": 0.34, "valence_top_at": "Γ", "conduction_bottom_at": "near k = (0.21, 0, −0.52)", "valence_spin_splitting_meV": 0, "valence_spin_splitting_coefficient_α_eV_Å": 0, "conduction_spin_splitting_meV": 0, "conduction_spin_splitting_coefficient_α_eV_Å": 0}, "structure": {"cell": {"a": 15.896, "b": 3.938, "c": 9.96, "beta": 104.41}, "sites": [["Pd", "4i", 0.1203, 0, 0.4692], ["Ge", "4i", 0.4112, 0, 0.1941], ["Te", "4i", 0.1322, 0, 0.979], ["Te", "4i", 0.3097, 0, 0.3638], ["Te", "4i", 0.4207, 0, 0.7083]], "relaxed_in": "r²SCAN+rVV10", "starting_structure": "a calculated one from the Alexandria database"}, "ground_state": {"method": "r²SCAN+rVV10", "program": "dft", "energy_above_hull_meV_per_atom": 82, "magnetic_order": "none"}, "notes_on_the_results": {"notes": ["Without the coupling, neither edge is a threefold level that lies clear of the other bands, so no split-off energy is given.", "The remaining notes are on the crystal's structure and ground state.", "The crystal's relaxation moved far from the starting structure."]}, "run_times": {"this_property": ["r²SCAN single point, 2 runs (10 atoms): 9 s (36 k-points) and 19 s (120 k-points) on 4 vCPUs (AMD EPYC).", "r²SCAN single point with band energies (10 atoms, 96 k-points, bands at 141 k-points): 15 s on 16 vCPUs (AMD EPYC).", "r²SCAN single point with band energies, 2 runs (10 atoms, 96 k-points): 18 s (bands at 6 k-points) and 25 s (bands at 30 k-points) on 4 vCPUs (AMD EPYC).", "r²SCAN+SOC single point with band energies (10 atoms, 60 k-points, with a search for the band edges over many further k-points): 17 s on 16 vCPUs (AMD EPYC).", "Together these used 13 vCPU-minutes."]}}